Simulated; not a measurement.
{"formula": "AuP3", "space_group": "Pmmn", "property": "Mössbauer parameters", "of": {"nucleus": "197Au"}, "method": {"name": "r²SCAN", "program": "dft", "known_error": "Those of linear gold(I) were 11 to 38% too small, and those of square-planar gold(III) up to 1.9 mm/s off, most of all where the measured one is near zero."}, "notes": ["Spin–orbit coupling is left out, which can move the gradients at and beside Au. In our tests it moved some heavy elements' by next to nothing, and Bi's in Bi₂Se₃ by over half.", "Where the asymmetry is near 1, the signs and Vzz's axis say little."], "values": {"sites": {"Au": {"isomer_shift_mm_per_s": null, "quadrupole_splitting_mm_per_s": -0.91, "Vzz_1e21_V_per_m2": -7.68, "asymmetry": 0.87, "Vzz_axis": "along c"}}}, "structure": {"origin_choice": 2, "cell": {"a": 3.764, "b": 7.458, "c": 5.526}, "sites": [["Au", "2a", 0.25, 0.25, 0.102], ["P", "2b", 0.25, 0.75, 0.174], ["P", "4e", 0.25, 0.0016, 0.3773]], "relaxed_in": "r²SCAN", "starting_structure": "a calculated one from the Alexandria database"}, "ground_state": {"method": "r²SCAN", "program": "dft", "energy_above_hull_meV_per_atom": 99, "magnetic_order": "none"}, "notes_on_the_results": {"notes": ["The parameters are for atoms at rest. Velocities are for the γ ray of 77.3 keV. The splitting has the sign of eQVzz, for the ground level's tabulated quadrupole moment Q of +547 mb (Stone, IAEA, INDC(NDS)-0833, 2021).", "At Au the isomer shift comes out as +1.33 mm/s.", "By Löwdin's projections in the DFT code, Au's d orbitals hold 9.61 electrons, and dxy + dx²−y² − (dxz + dyz)/2 − dz² is +0.03, with z along the axis of Vzz. These counts move charge from anions to cations, so they compare only between sites with like neighbours, and to about 0.03 electron. A positive imbalance makes Vzz more positive, but uneven p orbitals, which aren't counted, often outweigh it.", "The isomer shift is against a source in Pt, from the density at the nucleus by a straight line that is fitted to the measured shifts of 12 sites. It misses those by nearly a fifth of their range, so the shift isn't given as a value."]}, "run_times": {"this_property": ["r²SCAN single point with electric field gradients (8 atoms, 2,592 k-points): 2.6 min on 4 vCPUs (Intel Xeon).", "r²SCAN single point with electric field gradients on a coarser k-mesh as a check (8 atoms, 1,152 k-points): 36 s on 4 vCPUs (Intel Xeon).", "r²SCAN single point (8 atoms, 600 k-points): 16 s on 4 vCPUs (AMD EPYC).", "Together these used 14 vCPU-minutes."]}}